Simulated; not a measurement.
{"formula": "Au(SeO3)Cl", "space_group": "P-1", "property": "point defect", "of": {"defect": "interstitial O"}, "method": {"name": "r²SCAN+rVV10 supercell at one k-point, searched from several starting structures in PBEsol, corrected for its size, and set against HSE06's band edges", "program": "VASP 6.6.1, with our DFT code for the band edges and the permittivity, our DFT code for the search for higher spins, and pydefect 0.10.1 for the correction"}, "notes": ["Charges from +2 to −2 were calculated, in a supercell of 72 atoms whose images lie 10.8 Å apart. There, at one mean-value k-point, away from Γ, VASP relaxed 15 defect structures with PBEsol, and then, with r²SCAN+rVV10, the best at each charge that the defect held. A relaxation stops, often at its first step in the second functional, once it is predicted to gain under 4 meV more in the first or 8 meV in the second, and that gain is counted. One that runs out of steps may have up to 50 meV left. The size correction (after Kumagai and Oba) uses a static permittivity of 4.0 to 8.3 by axis.", "The remaining notes are on the crystal's structure and ground state.", "In our tests on compounds of Rh, Ir, Pd, Pt or Au with oxygen or a halogen, the gap in r²SCAN+rVV10 was typically 30 to 50% narrower than HSE06's, which may itself be too wide."], "caution": "Some of these results are doubtful; see the notes after them.", "values": {"host_band_gap_eV": 2.75, "stable_charges": [1, 0], "further_charges_may_be_stable": true, "transition_levels": [{"charges": "+1/0", "above_valence_band_eV": 0.54, "below_conduction_band_eV": 2.22}], "formation_energy_with_fermi_level_at_valence_band_top_eV": {"+1": 1.47, "0": 2.01}, "formation_energy_with_fermi_level_in_mid_gap_eV": 2.01, "growth_for_these_energies": {"chemical_potentials_from_elements_at_0_K_eV": {"O": -0.44}, "in_equilibrium_with": ["elemental Au", "solid Au₂(Se₂O₅)(SeO₃)₂ from the Materials Project", "solid SeO₂ from the Materials Project"]}, "opposite_growth": {"chemical_potentials_from_elements_at_0_K_eV": {"O": -0.52}, "in_equilibrium_with": ["elemental Au", "solid SeO₂ from the Materials Project", "solid AuCl₂ from the Materials Project"], "adds_to_formation_energy_eV": 0.08}, "unpaired_electrons": {"+1": 1, "0": 0}, "capture_of_a_carrier": {"charge_before": 1, "captures": "electron", "zero_phonon_line_eV": 2.22, "relaxation_energy_eV": 1.26, "mean_phonon_energy_meV": null, "huang_rhys_factor": null, "classical_barrier_to_nonradiative_capture_eV": null, "emission_peak_if_radiative_eV": 0.95, "emission_width_at_300_K_eV": 0.62}}, "structure": {"cell": {"a": 4.171, "b": 9.725, "c": 10.543, "alpha": 80.25, "beta": 87.65, "gamma": 86.92}, "sites": [["Au", "1a", 0, 0, 0], ["Au", "1b", 0, 0, 0.5], ["Au", "2i", 0.003, 0.5801, 0.1864], ["Se", "2i", 0.2212, 0.7134, 0.8982], ["Se", "2i", 0.3072, 0.1337, 0.7263], ["Cl", "2i", 0.2719, 0.1992, 0.432], ["Cl", "2i", 0.357, 0.497, 0.654], ["O", "2i", 0.0288, 0.7628, 0.2457], ["O", "2i", 0.0864, 0.0043, 0.6831], ["O", "2i", 0.0695, 0.3982, 0.1261], ["O", "2i", 0.0886, 0.1706, 0.0699], ["O", "2i", 0.3447, 0.6468, 0.0502], ["O", "2i", 0.3766, 0.0459, 0.8788]], "relaxed_in": "r²SCAN+rVV10", "starting_structure": "a measured one from the Crystallography Open Database"}, "ground_state": {"method": "r²SCAN+rVV10", "program": "our DFT code", "energy_above_hull_meV_per_atom": 0, "magnetic_order": "none"}, "notes_on_the_results": {"notes": ["Aligned by the mean electrostatic potential, HSE06's valence-band top lies 0.65 eV below r²SCAN+rVV10's, and its conduction-band bottom 0.46 eV above r²SCAN+rVV10's, whose gap is 1.65 eV with the supercell's settings. These values leave out spin–orbit coupling, which hardly changes the ground state's gap. Unless it is said below, a deep level stays put while those edges move, so its depth changes by that edge's shift.", "At a charge of 0, it has 1 O at 1.43 Å. At a charge of +1, with one unpaired electron and 60% of the atoms' spin on one O, it has 1 O at 1.34 Å.", "By these energies the crystal can't form from Cl₂ and O₂ at 1000 K and 1 bar (−1.20 eV for Cl and −1.10 eV for O), so the growth that needs the least of those gases is taken, whether or not it is the best. From its element at 0 K, whatever else that would form, it costs 0.44 eV less.", "Where a closed shell's last filled and first empty orbitals lay close in energy and were at least partly localised, our DFT code relaxed it in r²SCAN+rVV10 both without spin and as a triplet. For the charge of +2, where they lay 0.30 eV apart, the triplet puts a hole into the valence band, and so isn't counted as a state of the defect; its total energy is 0.09 eV lower than the closed shell's. With the true, wider gap the defect might hold such a triplet, so the spin at +2 is unsure in r²SCAN+rVV10. No state with opposed spins and no net moment was sought.", "At a charge of +1 the defect can capture an electron from the conduction-band bottom, which frees 2.22 eV. The atoms then rearrange, by 12.4 amu^½ Å in mass-weighted distance, and give 1.26 eV to phonons, so the emission peaks at 0.95 eV. Of that relaxation, 0.09 eV is the correction for the cell's size, mostly for the ions' polarisation beyond it. The motion and its forces are only those within the cell. An atom moves by 1.5 Å or more, so that distance is too long if a like site lies nearer. By the forces that set off that motion, the phonons' mean energy is 25 meV, and so the Huang–Rhys factor is 51. That makes the band 0.42 eV wide at half its height in the cold, and 0.62 eV at 300 K. The two states' parabolas cross 0.18 eV up, which is the classical barrier to capture without light. Any error in HSE06's gap passes into these energies. One pair of parabolas doesn't describe so long a move, so the phonons' energy, the Huang–Rhys factor and the barrier can't be trusted. In our tests in GaN, this method's emission peaks were 0.15 to 0.9 eV too low.", "This method gives each carrier all of its band edge's move from r²SCAN to HSE06, or none of it, though a carrier may really take a part. Carriers that several atoms near the defect share are given none, which may leave the calculated state too low at a charge of +2. So the energy at a charge of +2 turns on that, and isn't settled.", "These numbers aren't settled, and are only for information. With the Fermi level at the valence-band top, the formation energy came out at 1.71 eV at a charge of +2.", "The level (+1/0) lies inside r²SCAN's own valence band, and would leave the gap if it moved with that edge to HSE06's. Each charge's spin was chosen at a k-point that splits degenerate levels, and in PBEsol unless another came close there or a triplet was run as above, so a higher one may be the true one. Only its likeliest places were calculated, so a lower one may have been missed. Only the nearest neighbours are listed, so longer bonds may be left out. HSE06 often makes so wide a gap too narrow, by a few tenths of an eV or, in the widest, by over 2 eV, so levels may lie further from one edge or both than is given, and one just inside the true gap may be missed. The edges' error also passes into the formation energies of charged states, and of those with a shallow or localised carrier."], "on_the_method": {"known_error": "This sort of defect wasn't checked systematically, but donors' levels deeper than 0.1 eV were 0.4 eV from measured ones on average, and anion vacancies' 0.6 eV; formation energies were 0.5 eV off for Schottky and Frenkel pairs, nearly all in halides, and a like calculation of neutral oxygen vacancies was 0.8 eV off."}}, "run_times": {"this_property": ["Our DFT code, r²SCAN single point (24 atoms, 24 k-points): 25 s on 4 vCPUs (AMD EPYC).", "Our DFT code, r²SCAN single point (24 atoms, 96 k-points): 20 s on 16 vCPUs (AMD EPYC).", "Our DFT code, r²SCAN single point with band energies, 3 runs (24 atoms, 24 k-points): from 13 s (bands at 30 k-points) to 21 s (bands at 109 k-points) on 16 vCPUs (AMD EPYC), summing to 54 s.", "Our DFT code, HSE06 single point with band energies (24 atoms, 24 k-points, bands at 1 k-point): 4.6 min on 16 vCPUs (Intel Xeon).", "Our DFT code, r²SCAN single point with band energies (24 atoms, 56 k-points, bands at 4 k-points): 14 s on 16 vCPUs (Intel Xeon).", "Our DFT code, r²SCAN DFPT Γ-point phonons, permittivity and Born charges with their ground state (24 atoms, 40 k-points, further k-points of its own for the field's response): 4.0 min on 16 vCPUs (Intel Xeon).", "pydefect, finite-size charge corrections, 14 runs: 2 to 4 s each on 4 vCPUs, summing to 38 s.", "Our DFT code, r²SCAN+rVV10 relaxation of a supercell's atoms, to compare its spins, 2 runs (73 atoms, 1 k-point): 6.0 min (7 steps) and 14 min (spin-polarised, 8 steps) on 4 vCPUs (Intel Xeon).", "Its runs, timed or not, include those on the perfect crystal, and any on an element, but not those behind its hull of competing phases."]}}